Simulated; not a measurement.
{"formula": "AuZn15", "space_group": "P-6m2", "property": "orbital make-up of the electronic states", "method": {"name": "r²SCAN, with Löwdin's projections of the states", "program": "our DFT code", "known_error": "In our tests on 61 crystals, our DFT code and VASP agreed within 0.05 eV on a centre and 1 point on a share nine times in ten, but another choice of orbitals often changes a share by 10 to 60% of itself, and typically moves a centre by 0.1 eV, or by 0.3 for an early metal's d and 0.7 for a metal's p."}, "notes": ["Our DFT code projects the states on free atoms' orbitals, made orthogonal by Löwdin's method, and our own script averages over energy, so counts and shares are approximate.", "A shell's centre is the mean energy of the middle 80% of its filled states, over all its element's atoms, and its marks are the means around their 10% and 90% points. Its count includes its share of the bonds, so a formally empty shell has one too.", "In our tests against measurement (in arXiv:1505.05245 and arXiv:2007.11150), r²SCAN put the d states of Zn and Cd 1.6 to 3.2 eV too high.", "Energies are from the Fermi level, and states are counted down to −12 eV, or −17 for Zn 3d. A shell may have gaps between its marks, so its centre is a mean and needn't be a level. Weight in a distant band can pull a mark far out, and the centre too.", "Densities of states are of both spins, and are converged to about 5%, except beside narrow peaks and in dips. Those at the Fermi level are averaged over about 0.1 eV, so beside a steep edge they take in its tail.", "These states are calculated without spin–orbit coupling, which would split Au 5d."], "caution": "Some of these results are doubtful; see the notes after them.", "structure": {"cell": {"a": 5.431, "c": 8.941}, "sites": [["Au", "1a", 0, 0, 0], ["Zn", "1b", 0, 0, 0.5], ["Zn", "2h", "1/3", "2/3", 0.2539], ["Zn", "3j", 0.4982, 0.5018, 0], ["Zn", "3k", 0.4998, 0.5002, 0.5], ["Zn", "6n", 0.8315, 0.1685, 0.2529]], "relaxed_in": "r²SCAN", "starting_structure": "a calculated one from the Alexandria database"}, "values": {"filled_shells": {"Au 5d": {"electrons_per_atom": 9.8, "centre_eV": -5.78, "lower_mark_eV": -7.9, "upper_mark_eV": -4.3}, "Zn 3d": {"electrons_per_atom": 10.0, "centre_eV": -8.15, "lower_mark_eV": -8.8, "upper_mark_eV": -7.5}}, "states_at_the_fermi_level_per_eV_per_atom": 0.16, "mean_states_per_eV_per_atom_in_ranges_from_the_fermi_level": {"−1.5 to 0 eV": 0.22, "−0.3 to 0 eV": 0.19, "0 to 0.3 eV": 0.17, "0 to 1.5 eV": 0.26}, "shares_at_the_fermi_level_percent": {"Zn 3d": 2, "Au 5d": 1, "the rest": 96}, "states_at_the_fermi_level_per_eV_per_atom_of_its_element": {"Au 5d": 0.033, "Zn 3d": 0.004}}, "ground_state": {"method": "r²SCAN", "program": "our DFT code", "energy_above_hull_meV_per_atom": 8, "magnetic_order": "none"}, "notes_on_the_results": {"notes": ["Within 1.5 eV of the Fermi level the density of states, per eV and atom and averaged over about 0.1 eV, is highest (0.35) at +1.45 eV. Within 1.5 eV of the Fermi level it is lowest (0.16) at the Fermi level.", "The rest of the states lies in shells that aren't named, such as most elements' outer s, or in no orbital, as between the atoms. At the Fermi level it is so large that the named shells are a poor description. Most metals' empty p shells aren't projected on, so their neighbours' counts and shares take in part of that weight."]}, "run_times": {"this_property": ["Our DFT code, r²SCAN single point with density of states (16 atoms, 256 k-points, 1,568-point k-mesh for the density of states): 41 s on 16 vCPUs (AMD EPYC)."]}}